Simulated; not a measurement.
{"material": "amorphous Sc₀.₆Ga₀.₄O₁.₅ on 4H-SiC", "family": "amorphous insulators on GaN and silicon carbide", "design": {"channel": "4H-SiC", "host": "Sc", "guest": "Ga", "share": 0.4, "nitrogen": 0}, "what": "one periodic stack of amorphous Sc₀.₆Ga₀.₄O₁.₅ and 4H-SiC(0001), with two interfaces", "formula": "Ga17Sc25C120H24O75Si120", "method": "Quenched from the melt with the learned potential PET-MAD, and partly relaxed in r²SCAN with the channel's inner planes held. The barriers use this stack's line-up, HSE06 edges for the channel, and dielectric-dependent PBE0 edges for the vibrating glass. The channel is two mirrored halves, whose backs are capped with hydrogen and face each other across a gap.", "check_against_measurements": {"summary": "Barriers for holes were compared with 18 photoemission values from three groups, mostly of simple oxides on GaN. A change of insulator within one group's values was 0.63 eV off, against 1.03 eV for predicting no change, but among the metal oxides alone it was hardly better than predicting no change. Barriers for electrons failed the same check (1.6 eV off, no better than no change), and oxynitrides, the interface's own dipole and the other properties are unchecked.", "properties": {"barrier for holes": {"bar": "missed, with an error in a change of 0.63 eV, where 0.5 was allowed and predicting no change gives 1.03", "least_change_taken_as_resolved": "0.65 eV"}}, "failed": {"barrier for electrons": "an error in a change of 1.63 eV, against a bar of 0.50 and 1.60 for predicting no change"}}, "known_limit": "Against 12 measured cases on GaN and SiC, ten of this method's conduction edges were within about 0.8 eV, as often high as low. MgO's was about 3 eV too low, and that of an oxide of Al and Ti 1.5 eV too high. So a change in the barrier for electrons between insulators was no better than predicting none.", "caveats": ["By our own rule, a cell is partly crystallised if its cations' strongest Bragg peak is over half a perfect crystal's. Glassy ones have 0.15 to 0.4 of it, and some lie between.", "The hybrid's gaps of these glasses can miss those of real films by about 2 eV either way. Silica's is 9.9 eV against a measured 8.9 (Afanas'ev and Stesmans, 2000), and MgO's barriers on GaN are 2.3 eV for holes and 0.1 for electrons, against a measured 1.2 and 2.8 (Supardan and colleagues, 2019)."], "quench_ps": 14.1, "partly_crystallised": false, "strongest_bragg_peak_of_the_cations": 0.251, "barriers_ev": {"electrons": 0.059, "holes": 2.238}, "r2scan_gap_at_one_k_point_ev": 2.436, "largest_force_left_ev_angstrom": 0.106, "structure_from_learned_potential": {"lattice_angstrom": [[9.228, 5.328, 0.0], [-9.228, 5.328, 0.0], [0.0, 0.0, 45.385]], "sites_fractional": [["Si", 0.9993, 0.5032, 0.6039], ["Si", 0.1652, 0.8369, 0.6049], ["Si", 0.996, 0.9998, 0.6035], ["Si", 0.1626, 0.3342, 0.6048], ["Si", 0.333, 0.6666, 0.604], ["Si", 0.3317, 0.1658, 0.6055], ["Si", 0.4997, 0.5008, 0.6045], ["Si", 0.667, 0.834, 0.6027], ["Si", 0.5006, 0.9992, 0.6048], ["Si", 0.6639, 0.33, 0.604], ["Si", 0.8324, 0.6659, 0.6022], ["Si", 0.8321, 0.1703, 0.6032], ["C", 0.1668, 0.6701, 0.5906], ["C", 0.3331, 0.0011, 0.5912], ["C", 0.1653, 0.1666, 0.5914], ["C", 0.3322, 0.4989, 0.5905], ["C", 0.4995, 0.8328, 0.5901], ["C", 0.4975, 0.3327, 0.591], ["C", 0.6653, 0.6658, 0.5895], ["C", 0.8324, 0.0023, 0.5896], ["C", 0.6647, 0.1661, 0.5895], ["C", 0.8308, 0.4982, 0.5901], ["C", 0.9989, 0.8348, 0.5895], ["C", 0.9991, 0.3364, 0.5898], ["Si", 0.1668, 0.6675, 0.5487], ["Si", 0.3333, 0.0003, 0.549], ["Si", 0.1667, 0.1667, 0.5489], ["Si", 0.333, 0.4996, 0.5487], ["Si", 0.4997, 0.8333, 0.5484], ["Si", 0.4992, 0.3329, 0.5488], ["Si", 0.666, 0.6662, 0.5481], ["Si", 0.8332, 0.0005, 0.5481], ["Si", 0.6662, 0.1665, 0.5483], ["Si", 0.8328, 0.4992, 0.5484], ["Si", 0.0001, 0.8338, 0.5482], ["Si", 0.0, 0.3342, 0.5484], ["C", 0.1667, 0.5, 0.5346], ["C", 0.3333, 0.8333, 0.5346], ["C", 0.1667, 1.0, 0.5346], ["C", 0.3333, 0.3333, 0.5346], ["C", 0.5, 0.6667, 0.5346], ["C", 0.5, 0.1667, 0.5346], ["C", 0.6667, 0.5, 0.5346], ["C", 0.8333, 0.8333, 0.5346], ["C", 0.6667, 1.0, 0.5346], ["C", 0.8333, 0.3333, 0.5346], ["C", 0.0, 0.6667, 0.5346], ["C", 0.0, 0.1667, 0.5346], ["Si", 0.1667, 0.5, 0.4929], ["Si", 0.3333, 0.8333, 0.4929], ["Si", 0.1667, 1.0, 0.4929], ["Si", 0.3333, 0.3333, 0.4929], ["Si", 0.5, 0.6667, 0.4929], ["Si", 0.5, 0.1667, 0.4929], ["Si", 0.6667, 0.5, 0.4929], ["Si", 0.8333, 0.8333, 0.4929], ["Si", 0.6667, 1.0, 0.4929], ["Si", 0.8333, 0.3333, 0.4929], ["Si", 0.0, 0.6667, 0.4929], ["Si", 0.0, 0.1667, 0.4929], ["C", 0.1667, 0.6667, 0.479], ["C", 0.3333, 0.0, 0.479], ["C", 0.1667, 0.1667, 0.479], ["C", 0.3333, 0.5, 0.479], ["C", 0.5, 0.8333, 0.479], ["C", 0.5, 0.3333, 0.479], ["C", 0.6667, 0.6667, 0.479], ["C", 0.8333, 0.0, 0.479], ["C", 0.6667, 0.1667, 0.479], ["C", 0.8333, 0.5, 0.479], ["C", 0.0, 0.8333, 0.479], ["C", 0.0, 0.3333, 0.479], ["Si", 0.1667, 0.6667, 0.4374], ["Si", 0.3333, 0.0, 0.4374], ["Si", 0.1667, 0.1667, 0.4374], ["Si", 0.3333, 0.5, 0.4374], ["Si", 0.5, 0.8333, 0.4374], ["Si", 0.5, 0.3333, 0.4374], ["Si", 0.6667, 0.6667, 0.4374], ["Si", 0.8333, 0.0, 0.4374], ["Si", 0.6667, 0.1667, 0.4374], ["Si", 0.8333, 0.5, 0.4374], ["Si", 0.0, 0.8333, 0.4374], ["Si", 0.0, 0.3333, 0.4374], ["C", 1.0, 0.5, 0.4236], ["C", 0.1667, 0.8333, 0.4236], ["C", 0.0, 0.0, 0.4236], ["C", 0.1667, 0.3333, 0.4236], ["C", 0.3333, 0.6667, 0.4236], ["C", 0.3333, 0.1667, 0.4236], ["C", 0.5, 0.5, 0.4236], ["C", 0.6667, 0.8333, 0.4236], ["C", 0.5, 1.0, 0.4236], ["C", 0.6667, 0.3333, 0.4236], ["C", 0.8333, 0.6667, 0.4236], ["C", 0.8333, 0.1667, 0.4236], ["Si", 1.0, 0.5, 0.3819], ["Si", 0.1667, 0.8333, 0.3819], ["Si", 0.0, 0.0, 0.3819], ["Si", 0.1667, 0.3333, 0.3819], ["Si", 0.3333, 0.6667, 0.3819], ["Si", 0.3333, 0.1667, 0.3819], ["Si", 0.5, 0.5, 0.3819], ["Si", 0.6667, 0.8333, 0.3819], ["Si", 0.5, 1.0, 0.3819], ["Si", 0.6667, 0.3333, 0.3819], ["Si", 0.8333, 0.6667, 0.3819], ["Si", 0.8333, 0.1667, 0.3819], ["C", 0.1667, 0.6667, 0.368], ["C", 0.3333, 0.0, 0.368], ["C", 0.1667, 0.1667, 0.368], ["C", 0.3333, 0.5, 0.368], ["C", 0.5, 0.8333, 0.368], ["C", 0.5, 0.3333, 0.368], ["C", 0.6667, 0.6667, 0.368], ["C", 0.8333, 0.0, 0.368], ["C", 0.6667, 0.1667, 0.368], ["C", 0.8333, 0.5, 0.368], ["C", 0.0, 0.8333, 0.368], ["C", 0.0, 0.3333, 0.368], ["H", 0.1667, 0.6667, 0.3444], ["H", 0.3333, 0.0, 0.3444], ["H", 0.1667, 0.1667, 0.3444], ["H", 0.3333, 0.5, 0.3444], ["H", 0.5, 0.8333, 0.3444], ["H", 0.5, 0.3333, 0.3444], ["H", 0.6667, 0.6667, 0.3444], ["H", 0.8333, 0.0, 0.3444], ["H", 0.6667, 0.1667, 0.3444], ["H", 0.8333, 0.5, 0.3444], ["H", 0.0, 0.8333, 0.3444], ["H", 0.0, 0.3333, 0.3444], ["Si", 0.0021, 0.5023, 0.0006], ["Si", 0.1677, 0.835, 0.9996], ["Si", 0.0025, 0.0023, 0.0005], ["Si", 0.1711, 0.3393, 0.0014], ["Si", 0.3334, 0.6687, 0.0007], ["Si", 0.3358, 0.1693, 0.9995], ["Si", 0.5016, 0.5052, 0.9999], ["Si", 0.6692, 0.8382, 0.0001], ["Si", 0.5035, 0.0044, 0.9995], ["Si", 0.6678, 0.3364, 0.9968], ["Si", 0.8347, 0.671, 0.9995], ["Si", 0.8361, 0.1704, 0.0007], ["C", 0.1677, 0.6693, 0.0142], ["C", 0.3348, 0.0023, 0.0132], ["C", 0.1689, 0.1698, 0.0137], ["C", 0.3358, 0.5038, 0.0147], ["C", 0.5014, 0.8356, 0.0136], ["C", 0.5024, 0.3369, 0.0127], ["C", 0.6684, 0.6707, 0.0135], ["C", 0.8356, 0.0027, 0.014], ["C", 0.6696, 0.1721, 0.0133], ["C", 0.8336, 0.5023, 0.0126], ["C", 0.0016, 0.836, 0.014], ["C", 0.0025, 0.3361, 0.0143], ["Si", 0.1668, 0.6673, 0.0556], ["Si", 0.3336, 0.0004, 0.0551], ["Si", 0.1671, 0.1671, 0.0555], ["Si", 0.3339, 0.5006, 0.0559], ["Si", 0.5002, 0.8337, 0.0553], ["Si", 0.5008, 0.3338, 0.0548], ["Si", 0.6669, 0.6673, 0.0553], ["Si", 0.8335, 0.0002, 0.0556], ["Si", 0.6671, 0.1682, 0.055], ["Si", 0.8328, 0.5, 0.0548], ["Si", 0.0002, 0.8337, 0.0554], ["Si", 0.0003, 0.3338, 0.0558], ["C", 0.1667, 0.5, 0.0692], ["C", 0.3333, 0.8333, 0.0692], ["C", 0.1667, 1.0, 0.0692], ["C", 0.3333, 0.3333, 0.0692], ["C", 0.5, 0.6667, 0.0692], ["C", 0.5, 0.1667, 0.0692], ["C", 0.6667, 0.5, 0.0692], ["C", 0.8333, 0.8333, 0.0692], ["C", 0.6667, 1.0, 0.0692], ["C", 0.8333, 0.3333, 0.0692], ["C", 0.0, 0.6667, 0.0692], ["C", 0.0, 0.1667, 0.0692], ["Si", 0.1667, 0.5, 0.111], ["Si", 0.3333, 0.8333, 0.111], ["Si", 0.1667, 1.0, 0.111], ["Si", 0.3333, 0.3333, 0.111], ["Si", 0.5, 0.6667, 0.111], ["Si", 0.5, 0.1667, 0.111], ["Si", 0.6667, 0.5, 0.111], ["Si", 0.8333, 0.8333, 0.111], ["Si", 0.6667, 1.0, 0.111], ["Si", 0.8333, 0.3333, 0.111], ["Si", 0.0, 0.6667, 0.111], ["Si", 0.0, 0.1667, 0.111], ["C", 0.1667, 0.6667, 0.1249], ["C", 0.3333, 0.0, 0.1249], ["C", 0.1667, 0.1667, 0.1249], ["C", 0.3333, 0.5, 0.1249], ["C", 0.5, 0.8333, 0.1249], ["C", 0.5, 0.3333, 0.1249], ["C", 0.6667, 0.6667, 0.1249], ["C", 0.8333, 0.0, 0.1249], ["C", 0.6667, 0.1667, 0.1249], ["C", 0.8333, 0.5, 0.1249], ["C", 0.0, 0.8333, 0.1249], ["C", 0.0, 0.3333, 0.1249], ["Si", 0.1667, 0.6667, 0.1664], ["Si", 0.3333, 0.0, 0.1664], ["Si", 0.1667, 0.1667, 0.1664], ["Si", 0.3333, 0.5, 0.1664], ["Si", 0.5, 0.8333, 0.1664], ["Si", 0.5, 0.3333, 0.1664], ["Si", 0.6667, 0.6667, 0.1664], ["Si", 0.8333, 0.0, 0.1664], ["Si", 0.6667, 0.1667, 0.1664], ["Si", 0.8333, 0.5, 0.1664], ["Si", 0.0, 0.8333, 0.1664], ["Si", 0.0, 0.3333, 0.1664], ["C", 1.0, 0.5, 0.1802], ["C", 0.1667, 0.8333, 0.1802], ["C", 0.0, 0.0, 0.1802], ["C", 0.1667, 0.3333, 0.1802], ["C", 0.3333, 0.6667, 0.1802], ["C", 0.3333, 0.1667, 0.1802], ["C", 0.5, 0.5, 0.1802], ["C", 0.6667, 0.8333, 0.1802], ["C", 0.5, 1.0, 0.1802], ["C", 0.6667, 0.3333, 0.1802], ["C", 0.8333, 0.6667, 0.1802], ["C", 0.8333, 0.1667, 0.1802], ["Si", 1.0, 0.5, 0.2219], ["Si", 0.1667, 0.8333, 0.2219], ["Si", 0.0, 0.0, 0.2219], ["Si", 0.1667, 0.3333, 0.2219], ["Si", 0.3333, 0.6667, 0.2219], ["Si", 0.3333, 0.1667, 0.2219], ["Si", 0.5, 0.5, 0.2219], ["Si", 0.6667, 0.8333, 0.2219], ["Si", 0.5, 1.0, 0.2219], ["Si", 0.6667, 0.3333, 0.2219], ["Si", 0.8333, 0.6667, 0.2219], ["Si", 0.8333, 0.1667, 0.2219], ["C", 0.1667, 0.6667, 0.2358], ["C", 0.3333, 0.0, 0.2358], ["C", 0.1667, 0.1667, 0.2358], ["C", 0.3333, 0.5, 0.2358], ["C", 0.5, 0.8333, 0.2358], ["C", 0.5, 0.3333, 0.2358], ["C", 0.6667, 0.6667, 0.2358], ["C", 0.8333, 0.0, 0.2358], ["C", 0.6667, 0.1667, 0.2358], ["C", 0.8333, 0.5, 0.2358], ["C", 0.0, 0.8333, 0.2358], ["C", 0.0, 0.3333, 0.2358], ["H", 0.1667, 0.6667, 0.2594], ["H", 0.3333, 0.0, 0.2594], ["H", 0.1667, 0.1667, 0.2594], ["H", 0.3333, 0.5, 0.2594], ["H", 0.5, 0.8333, 0.2594], ["H", 0.5, 0.3333, 0.2594], ["H", 0.6667, 0.6667, 0.2594], ["H", 0.8333, 0.0, 0.2594], ["H", 0.6667, 0.1667, 0.2594], ["H", 0.8333, 0.5, 0.2594], ["H", 0.0, 0.8333, 0.2594], ["H", 0.0, 0.3333, 0.2594], ["Sc", 0.6818, 0.8904, 0.7211], ["O", 0.8979, 0.0566, 0.834], ["O", 0.1336, 0.3787, 0.8059], ["O", 0.5077, 0.5022, 0.6413], ["Ga", 0.9923, 0.662, 0.6643], ["Sc", 0.9857, 0.4632, 0.885], ["O", 0.0464, 0.1944, 0.7496], ["O", 0.5173, 0.0102, 0.9643], ["Sc", 0.2116, 0.3179, 0.7159], ["O", 0.1432, 0.3325, 0.6404], ["O", 0.0075, 0.8327, 0.9172], ["O", 0.1342, 0.6601, 0.6905], ["O", 0.4896, 0.8073, 0.6991], ["O", 0.8379, 0.5514, 0.6911], ["Ga", 0.6558, 0.3324, 0.9198], ["O", 0.5129, 0.3666, 0.9033], ["O", 0.54, 0.19, 0.7617], ["O", 0.1407, 0.1378, 0.6897], ["O", 0.9842, 0.9953, 0.6405], ["Ga", 0.9424, 0.9033, 0.8353], ["O", 0.1772, 0.35, 0.9646], ["O", 0.1597, 0.8307, 0.9636], ["O", 0.5126, 0.8614, 0.9139], ["O", 0.3315, 0.51, 0.9172], ["O", 0.0764, 0.0159, 0.8641], ["O", 0.0277, 0.9066, 0.7992], ["O", 0.7077, 0.5228, 0.7419], ["Ga", 0.8321, 0.8182, 0.6594], ["O", 0.3319, 0.1654, 0.6428], ["Ga", 0.4755, 0.9847, 0.8908], ["Sc", 0.3838, 0.1534, 0.7906], ["O", 0.6381, 0.1586, 0.9068], ["O", 0.428, 0.3536, 0.7166], ["O", 0.328, 0.6577, 0.9644], ["Sc", 0.9892, 0.1511, 0.8753], ["O", 0.2573, 0.111, 0.7562], ["O", 0.8321, 0.177, 0.6392], ["Ga", 0.1688, 0.5124, 0.9406], ["O", 0.4888, 0.9205, 0.8542], ["O", 0.1245, 0.6171, 0.9133], ["O", 0.5271, 0.6678, 0.7462], ["O", 0.6666, 0.3408, 0.9608], ["O", 0.8397, 0.6824, 0.9636], ["Sc", 0.5046, 0.6874, 0.6675], ["Ga", 0.1962, 0.8073, 0.717], ["Ga", 0.7452, 0.4039, 0.7165], ["O", 0.8239, 0.4924, 0.9038], ["O", 0.3361, 0.6581, 0.6399], ["Ga", 0.7042, 0.1748, 0.7615], ["O", 0.7769, 0.0565, 0.6915], ["O", 0.592, 0.2449, 0.6959], ["O", 0.4378, 0.392, 0.7837], ["O", 0.0606, 0.8046, 0.7449], ["O", 0.3772, 0.6831, 0.8084], ["O", 0.1885, 0.1759, 0.9154], ["Sc", 0.5074, 0.3382, 0.6642], ["O", 0.0055, 0.0065, 0.9638], ["Sc", 0.6714, 0.0355, 0.937], ["Sc", 0.6623, 0.1271, 0.6672], ["Sc", 0.5023, 0.6962, 0.936], ["O", 0.6762, 0.8271, 0.6387], ["Sc", 0.0172, 0.182, 0.9396], ["O", 0.2235, 0.4808, 0.7448], ["O", 0.8414, 0.6711, 0.6384], ["Sc", 0.8497, 0.7156, 0.7202], ["O", 0.0508, 0.3375, 0.6951], ["O", 0.8625, 0.0324, 0.9126], ["O", 0.9921, 0.8319, 0.6842], ["O", 0.2116, 0.5882, 0.8574], ["O", 0.3306, 0.1698, 0.9633], ["Sc", 0.8431, 0.8437, 0.9337], ["Ga", 0.17, 0.0001, 0.6688], ["O", 0.5118, 0.9992, 0.6403], ["Sc", 0.2779, 0.1539, 0.8722], ["Ga", 0.9394, 0.234, 0.8197], ["Sc", 0.435, 0.8478, 0.7773], ["O", 0.8022, 0.7323, 0.8508], ["O", 0.627, 0.9793, 0.7584], ["Ga", 0.1183, 0.8037, 0.7848], ["O", 0.8465, 0.1684, 0.9645], ["O", 0.8485, 0.2574, 0.7892], ["Ga", 0.1749, 0.5668, 0.8153], ["O", 0.8463, 0.879, 0.7409], ["O", 0.0129, 0.5054, 0.9646], ["Sc", 0.0218, 0.3596, 0.7567], ["O", 0.4944, 0.5136, 0.9639], ["O", 0.0051, 0.5185, 0.6401], ["O", 0.7045, 0.7403, 0.6912], ["O", 0.4623, 0.5784, 0.8569], ["Sc", 0.4098, 0.1581, 0.725], ["O", 0.6523, 0.3158, 0.6403], ["O", 0.9336, 0.3028, 0.8563], ["Sc", 0.9849, 0.6546, 0.9365], ["Sc", 0.3716, 0.3446, 0.9361], ["Sc", 0.9778, 0.1653, 0.67], ["Ga", 0.5235, 0.4927, 0.7491], ["Sc", 0.6651, 0.5944, 0.8775], ["O", 0.1529, 0.8441, 0.6411], ["Sc", 0.1618, 0.505, 0.6677], ["O", 0.3053, 0.7698, 0.7439], ["O", 0.3363, 0.5228, 0.6912], ["O", 0.2087, 0.3062, 0.8614], ["Sc", 0.3391, 0.3947, 0.8194], ["Sc", 0.1969, 0.9929, 0.9332], ["O", 0.8309, 0.3172, 0.7356], ["Ga", 0.3655, 0.6458, 0.7249], ["O", 0.3644, 0.2252, 0.8312], ["O", 0.0423, 0.3407, 0.9102], ["O", 0.6742, 0.8463, 0.9632], ["O", 0.3293, 0.0238, 0.8981], ["Ga", 0.2785, 0.4799, 0.8789], ["O", 0.0606, 0.6212, 0.798], ["O", 0.6656, 0.6965, 0.912], ["Ga", 0.4307, 0.7365, 0.8475], ["O", 0.292, 0.9862, 0.6987], ["O", 0.3167, 0.9316, 0.7936], ["Sc", 0.0358, 0.007, 0.758]]}, "structure_after_r2scan": {"lattice_angstrom": [[9.228, 5.328, 0.0], [-9.228, 5.328, 0.0], [0.0, 0.0, 45.385]], "sites_fractional": [["Si", 0.998, 0.5004, 0.6037], ["Si", 0.1639, 0.8342, 0.6048], ["Si", 0.9942, 0.9963, 0.6034], ["Si", 0.1608, 0.3308, 0.6046], ["Si", 0.3313, 0.6637, 0.6041], ["Si", 0.3302, 0.163, 0.6054], ["Si", 0.4983, 0.498, 0.6044], ["Si", 0.6654, 0.831, 0.6028], ["Si", 0.4992, 0.9967, 0.6046], ["Si", 0.663, 0.3278, 0.6038], ["Si", 0.8312, 0.6632, 0.602], ["Si", 0.8309, 0.1678, 0.603], ["C", 0.1657, 0.6677, 0.5907], ["C", 0.3321, 0.9987, 0.5911], ["C", 0.1637, 0.1639, 0.5914], ["C", 0.3307, 0.4964, 0.5906], ["C", 0.498, 0.8304, 0.5902], ["C", 0.4965, 0.3304, 0.5909], ["C", 0.6644, 0.6636, 0.5896], ["C", 0.8309, 0.9998, 0.5897], ["C", 0.6637, 0.164, 0.5895], ["C", 0.8299, 0.496, 0.59], ["C", 0.9977, 0.8322, 0.5895], ["C", 0.9979, 0.3339, 0.5897], ["Si", 0.1667, 0.6672, 0.5488], ["Si", 0.3331, 0.9998, 0.549], ["Si", 0.1663, 0.1662, 0.5489], ["Si", 0.3328, 0.4991, 0.5488], ["Si", 0.4995, 0.8328, 0.5485], ["Si", 0.499, 0.3325, 0.5488], ["Si", 0.6658, 0.6658, 0.5482], ["Si", 0.8329, 1.0, 0.5482], ["Si", 0.666, 0.1662, 0.5483], ["Si", 0.8326, 0.4988, 0.5483], ["Si", 0.9999, 0.8334, 0.5482], ["Si", 0.9997, 0.3338, 0.5484], ["C", 0.1667, 0.5, 0.5346], ["C", 0.3333, 0.8333, 0.5346], ["C", 0.1667, 1.0, 0.5346], ["C", 0.3333, 0.3333, 0.5346], ["C", 0.5, 0.6667, 0.5346], ["C", 0.5, 0.1667, 0.5346], ["C", 0.6667, 0.5, 0.5346], ["C", 0.8333, 0.8333, 0.5346], ["C", 0.6667, 1.0, 0.5346], ["C", 0.8333, 0.3333, 0.5346], ["C", 0.0, 0.6667, 0.5346], ["C", 0.0, 0.1667, 0.5346], ["Si", 0.1667, 0.5, 0.4929], ["Si", 0.3333, 0.8333, 0.4929], ["Si", 0.1667, 1.0, 0.4929], ["Si", 0.3333, 0.3333, 0.4929], ["Si", 0.5, 0.6667, 0.4929], ["Si", 0.5, 0.1667, 0.4929], ["Si", 0.6667, 0.5, 0.4929], ["Si", 0.8333, 0.8333, 0.4929], ["Si", 0.6667, 1.0, 0.4929], ["Si", 0.8333, 0.3333, 0.4929], ["Si", 0.0, 0.6667, 0.4929], ["Si", 0.0, 0.1667, 0.4929], ["C", 0.1667, 0.6667, 0.479], ["C", 0.3333, 0.0, 0.479], ["C", 0.1667, 0.1667, 0.479], ["C", 0.3333, 0.5, 0.479], ["C", 0.5, 0.8333, 0.479], ["C", 0.5, 0.3333, 0.479], ["C", 0.6667, 0.6667, 0.479], ["C", 0.8333, 0.0, 0.479], ["C", 0.6667, 0.1667, 0.479], ["C", 0.8333, 0.5, 0.479], ["C", 0.0, 0.8333, 0.479], ["C", 0.0, 0.3333, 0.479], ["Si", 0.1667, 0.6667, 0.4374], ["Si", 0.3333, 0.0, 0.4374], ["Si", 0.1667, 0.1667, 0.4374], ["Si", 0.3333, 0.5, 0.4374], ["Si", 0.5, 0.8333, 0.4374], ["Si", 0.5, 0.3333, 0.4374], ["Si", 0.6667, 0.6667, 0.4374], ["Si", 0.8333, 0.0, 0.4374], ["Si", 0.6667, 0.1667, 0.4374], ["Si", 0.8333, 0.5, 0.4374], ["Si", 0.0, 0.8333, 0.4374], ["Si", 0.0, 0.3333, 0.4374], ["C", 1.0, 0.5, 0.4236], ["C", 0.1667, 0.8333, 0.4236], ["C", 0.0, 0.0, 0.4236], ["C", 0.1667, 0.3333, 0.4236], ["C", 0.3333, 0.6667, 0.4236], ["C", 0.3333, 0.1667, 0.4236], ["C", 0.5, 0.5, 0.4236], ["C", 0.6667, 0.8333, 0.4236], ["C", 0.5, 1.0, 0.4236], ["C", 0.6667, 0.3333, 0.4236], ["C", 0.8333, 0.6667, 0.4236], ["C", 0.8333, 0.1667, 0.4236], ["Si", 1.0, 0.5, 0.3819], ["Si", 0.1667, 0.8333, 0.3819], ["Si", 0.0, 0.0, 0.3819], ["Si", 0.1667, 0.3333, 0.3819], ["Si", 0.3333, 0.6667, 0.3819], ["Si", 0.3333, 0.1667, 0.3819], ["Si", 0.5, 0.5, 0.3819], ["Si", 0.6667, 0.8333, 0.3819], ["Si", 0.5, 1.0, 0.3819], ["Si", 0.6667, 0.3333, 0.3819], ["Si", 0.8333, 0.6667, 0.3819], ["Si", 0.8333, 0.1667, 0.3819], ["C", 0.1667, 0.6667, 0.368], ["C", 0.3333, 0.0, 0.368], ["C", 0.1667, 0.1667, 0.368], ["C", 0.3333, 0.5, 0.368], ["C", 0.5, 0.8333, 0.368], ["C", 0.5, 0.3333, 0.368], ["C", 0.6667, 0.6667, 0.368], ["C", 0.8333, 0.0, 0.368], ["C", 0.6667, 0.1667, 0.368], ["C", 0.8333, 0.5, 0.368], ["C", 0.0, 0.8333, 0.368], ["C", 0.0, 0.3333, 0.368], ["H", 0.1667, 0.6667, 0.3444], ["H", 0.3333, 0.0, 0.3444], ["H", 0.1667, 0.1667, 0.3444], ["H", 0.3333, 0.5, 0.3444], ["H", 0.5, 0.8333, 0.3444], ["H", 0.5, 0.3333, 0.3444], ["H", 0.6667, 0.6667, 0.3444], ["H", 0.8333, 0.0, 0.3444], ["H", 0.6667, 0.1667, 0.3444], ["H", 0.8333, 0.5, 0.3444], ["H", 0.0, 0.8333, 0.3444], ["H", 0.0, 0.3333, 0.3444], ["Si", 0.0024, 0.5004, 0.0009], ["Si", 0.1678, 0.8323, 0.9998], ["Si", 0.0026, 0.0003, 0.0003], ["Si", 0.1705, 0.3374, 0.0014], ["Si", 0.3342, 0.6677, 0.001], ["Si", 0.3358, 0.1672, 0.9997], ["Si", 0.5013, 0.5026, 0.9999], ["Si", 0.6691, 0.836, 0.0002], ["Si", 0.5034, 0.0025, 0.9995], ["Si", 0.6678, 0.3341, 0.997], ["Si", 0.8348, 0.6685, 0.9995], ["Si", 0.8366, 0.1688, 0.0004], ["C", 0.1681, 0.6675, 0.0143], ["C", 0.3348, 0.0004, 0.0132], ["C", 0.1688, 0.1684, 0.0135], ["C", 0.3356, 0.5019, 0.0146], ["C", 0.5018, 0.8344, 0.0136], ["C", 0.5024, 0.335, 0.0127], ["C", 0.6684, 0.6686, 0.0134], ["C", 0.8358, 0.0012, 0.0137], ["C", 0.67, 0.1702, 0.0132], ["C", 0.8339, 0.5004, 0.0126], ["C", 0.0017, 0.8342, 0.0138], ["C", 0.0023, 0.3343, 0.0142], ["Si", 0.1669, 0.667, 0.0556], ["Si", 0.3335, 1.0, 0.0551], ["Si", 0.167, 0.1668, 0.0554], ["Si", 0.3337, 0.5002, 0.0558], ["Si", 0.5003, 0.8334, 0.0553], ["Si", 0.5007, 0.3335, 0.0548], ["Si", 0.6669, 0.6669, 0.0552], ["Si", 0.8335, 0.9999, 0.0554], ["Si", 0.6673, 0.1678, 0.0549], ["Si", 0.8329, 0.4996, 0.0548], ["Si", 0.0002, 0.8334, 0.0554], ["Si", 0.0001, 0.3333, 0.0557], ["C", 0.1667, 0.5, 0.0692], ["C", 0.3333, 0.8333, 0.0692], ["C", 0.1667, 1.0, 0.0692], ["C", 0.3333, 0.3333, 0.0692], ["C", 0.5, 0.6667, 0.0692], ["C", 0.5, 0.1667, 0.0692], ["C", 0.6667, 0.5, 0.0692], ["C", 0.8333, 0.8333, 0.0692], ["C", 0.6667, 1.0, 0.0692], ["C", 0.8333, 0.3333, 0.0692], ["C", 0.0, 0.6667, 0.0692], ["C", 0.0, 0.1667, 0.0692], ["Si", 0.1667, 0.5, 0.111], ["Si", 0.3333, 0.8333, 0.111], ["Si", 0.1667, 1.0, 0.111], ["Si", 0.3333, 0.3333, 0.111], ["Si", 0.5, 0.6667, 0.111], ["Si", 0.5, 0.1667, 0.111], ["Si", 0.6667, 0.5, 0.111], ["Si", 0.8333, 0.8333, 0.111], ["Si", 0.6667, 1.0, 0.111], ["Si", 0.8333, 0.3333, 0.111], ["Si", 0.0, 0.6667, 0.111], ["Si", 0.0, 0.1667, 0.111], ["C", 0.1667, 0.6667, 0.1249], ["C", 0.3333, 0.0, 0.1249], ["C", 0.1667, 0.1667, 0.1249], ["C", 0.3333, 0.5, 0.1249], ["C", 0.5, 0.8333, 0.1249], ["C", 0.5, 0.3333, 0.1249], ["C", 0.6667, 0.6667, 0.1249], ["C", 0.8333, 0.0, 0.1249], ["C", 0.6667, 0.1667, 0.1249], ["C", 0.8333, 0.5, 0.1249], ["C", 0.0, 0.8333, 0.1249], ["C", 0.0, 0.3333, 0.1249], ["Si", 0.1667, 0.6667, 0.1664], ["Si", 0.3333, 0.0, 0.1664], ["Si", 0.1667, 0.1667, 0.1664], ["Si", 0.3333, 0.5, 0.1664], ["Si", 0.5, 0.8333, 0.1664], ["Si", 0.5, 0.3333, 0.1664], ["Si", 0.6667, 0.6667, 0.1664], ["Si", 0.8333, 0.0, 0.1664], ["Si", 0.6667, 0.1667, 0.1664], ["Si", 0.8333, 0.5, 0.1664], ["Si", 0.0, 0.8333, 0.1664], ["Si", 0.0, 0.3333, 0.1664], ["C", 1.0, 0.5, 0.1802], ["C", 0.1667, 0.8333, 0.1802], ["C", 0.0, 0.0, 0.1802], ["C", 0.1667, 0.3333, 0.1802], ["C", 0.3333, 0.6667, 0.1802], ["C", 0.3333, 0.1667, 0.1802], ["C", 0.5, 0.5, 0.1802], ["C", 0.6667, 0.8333, 0.1802], ["C", 0.5, 1.0, 0.1802], ["C", 0.6667, 0.3333, 0.1802], ["C", 0.8333, 0.6667, 0.1802], ["C", 0.8333, 0.1667, 0.1802], ["Si", 1.0, 0.5, 0.2219], ["Si", 0.1667, 0.8333, 0.2219], ["Si", 0.0, 0.0, 0.2219], ["Si", 0.1667, 0.3333, 0.2219], ["Si", 0.3333, 0.6667, 0.2219], ["Si", 0.3333, 0.1667, 0.2219], ["Si", 0.5, 0.5, 0.2219], ["Si", 0.6667, 0.8333, 0.2219], ["Si", 0.5, 1.0, 0.2219], ["Si", 0.6667, 0.3333, 0.2219], ["Si", 0.8333, 0.6667, 0.2219], ["Si", 0.8333, 0.1667, 0.2219], ["C", 0.1667, 0.6667, 0.2358], ["C", 0.3333, 0.0, 0.2358], ["C", 0.1667, 0.1667, 0.2358], ["C", 0.3333, 0.5, 0.2358], ["C", 0.5, 0.8333, 0.2358], ["C", 0.5, 0.3333, 0.2358], ["C", 0.6667, 0.6667, 0.2358], ["C", 0.8333, 0.0, 0.2358], ["C", 0.6667, 0.1667, 0.2358], ["C", 0.8333, 0.5, 0.2358], ["C", 0.0, 0.8333, 0.2358], ["C", 0.0, 0.3333, 0.2358], ["H", 0.1667, 0.6667, 0.2594], ["H", 0.3333, 0.0, 0.2594], ["H", 0.1667, 0.1667, 0.2594], ["H", 0.3333, 0.5, 0.2594], ["H", 0.5, 0.8333, 0.2594], ["H", 0.5, 0.3333, 0.2594], ["H", 0.6667, 0.6667, 0.2594], ["H", 0.8333, 0.0, 0.2594], ["H", 0.6667, 0.1667, 0.2594], ["H", 0.8333, 0.5, 0.2594], ["H", 0.0, 0.8333, 0.2594], ["H", 0.0, 0.3333, 0.2594], ["Sc", 0.6756, 0.8812, 0.7211], ["O", 0.8808, 0.0367, 0.833], ["O", 0.1185, 0.3579, 0.8058], ["O", 0.5044, 0.4966, 0.6412], ["Ga", 0.9832, 0.6506, 0.6645], ["Sc", 0.9796, 0.4507, 0.8845], ["O", 0.0368, 0.1796, 0.7489], ["O", 0.5158, 0.0073, 0.9643], ["Sc", 0.2032, 0.3061, 0.7161], ["O", 0.1403, 0.3266, 0.6403], ["O", 0.0078, 0.8263, 0.9174], ["O", 0.1257, 0.6497, 0.6904], ["O", 0.483, 0.7949, 0.6997], ["O", 0.8284, 0.5374, 0.6912], ["Ga", 0.6556, 0.3246, 0.9204], ["O", 0.5184, 0.3663, 0.9039], ["O", 0.5284, 0.1745, 0.7613], ["O", 0.1365, 0.1279, 0.6893], ["O", 0.9801, 0.9876, 0.6405], ["Ga", 0.9227, 0.8815, 0.8348], ["O", 0.1745, 0.3467, 0.9642], ["O", 0.1599, 0.8245, 0.9637], ["O", 0.5122, 0.8543, 0.9144], ["O", 0.3305, 0.5028, 0.9175], ["O", 0.0545, 0.9915, 0.8641], ["O", 0.0172, 0.8907, 0.7994], ["O", 0.6978, 0.5097, 0.742], ["Ga", 0.8258, 0.8099, 0.6595], ["O", 0.3314, 0.1627, 0.6425], ["Ga", 0.47, 0.9719, 0.8912], ["Sc", 0.3729, 0.1383, 0.7907], ["O", 0.6335, 0.1493, 0.9066], ["O", 0.4181, 0.3418, 0.718], ["O", 0.3313, 0.6589, 0.9647], ["Sc", 0.9705, 0.1297, 0.8744], ["O", 0.2465, 0.0955, 0.7563], ["O", 0.8301, 0.1725, 0.6391], ["Ga", 0.1751, 0.5143, 0.9422], ["O", 0.4679, 0.8932, 0.8552], ["O", 0.1223, 0.6032, 0.9133], ["O", 0.5182, 0.6541, 0.7471], ["O", 0.666, 0.3357, 0.9611], ["O", 0.8394, 0.6771, 0.9634], ["Sc", 0.4994, 0.6787, 0.6675], ["Ga", 0.1888, 0.7939, 0.7175], ["Ga", 0.7346, 0.3905, 0.7169], ["O", 0.8272, 0.4798, 0.9053], ["O", 0.3329, 0.6526, 0.64], ["Ga", 0.6923, 0.1597, 0.7616], ["O", 0.7706, 0.0451, 0.6909], ["O", 0.5824, 0.2342, 0.6957], ["O", 0.4265, 0.3753, 0.7847], ["O", 0.0511, 0.7889, 0.745], ["O", 0.3625, 0.6628, 0.8092], ["O", 0.1896, 0.1677, 0.9151], ["Sc", 0.5042, 0.3316, 0.6637], ["O", 0.0066, 0.0032, 0.9635], ["Sc", 0.6695, 0.0294, 0.9375], ["Sc", 0.6606, 0.1226, 0.6669], ["Sc", 0.5027, 0.689, 0.9363], ["O", 0.672, 0.8214, 0.6389], ["Sc", 0.0182, 0.1765, 0.9389], ["O", 0.2123, 0.4667, 0.7448], ["O", 0.837, 0.6643, 0.6384], ["Sc", 0.8402, 0.702, 0.7203], ["O", 0.0443, 0.327, 0.6947], ["O", 0.859, 0.0252, 0.9131], ["O", 0.9835, 0.8203, 0.6842], ["O", 0.192, 0.5618, 0.8576], ["O", 0.3308, 0.1666, 0.9633], ["Sc", 0.8423, 0.8359, 0.9339], ["Ga", 0.1635, 0.9882, 0.6689], ["O", 0.5101, 0.9966, 0.6402], ["Sc", 0.2571, 0.1272, 0.8715], ["Ga", 0.9241, 0.2163, 0.8197], ["Sc", 0.4253, 0.8296, 0.7782], ["O", 0.7806, 0.7103, 0.8495], ["O", 0.6165, 0.9643, 0.7585], ["Ga", 0.1078, 0.7882, 0.7851], ["O", 0.848, 0.1661, 0.964], ["O", 0.8364, 0.2425, 0.7891], ["Ga", 0.161, 0.5457, 0.815], ["O", 0.8382, 0.8656, 0.7408], ["O", 0.0139, 0.5017, 0.9647], ["Sc", 0.0108, 0.3435, 0.7567], ["O", 0.4934, 0.5087, 0.9638], ["O", 0.0021, 0.5126, 0.6399], ["O", 0.6971, 0.7289, 0.6911], ["O", 0.4416, 0.5524, 0.858], ["Sc", 0.3991, 0.1452, 0.725], ["O", 0.6502, 0.3124, 0.6401], ["O", 0.9153, 0.2833, 0.8562], ["Sc", 0.9835, 0.6463, 0.9364], ["Sc", 0.3738, 0.3393, 0.936], ["Sc", 0.9737, 0.1564, 0.6693], ["Ga", 0.5137, 0.4788, 0.7505], ["Sc", 0.6407, 0.579, 0.8772], ["O", 0.1498, 0.8392, 0.641], ["Sc", 0.1573, 0.4969, 0.6675], ["O", 0.2984, 0.756, 0.744], ["O", 0.3299, 0.5127, 0.6913], ["O", 0.1917, 0.2811, 0.8605], ["Sc", 0.3255, 0.3764, 0.8206], ["Sc", 0.1971, 0.9865, 0.9343], ["O", 0.8185, 0.3002, 0.7353], ["Ga", 0.3585, 0.6324, 0.7254], ["O", 0.3499, 0.2048, 0.8314], ["O", 0.0513, 0.3296, 0.9062], ["O", 0.6735, 0.842, 0.9631], ["O", 0.3235, 0.0115, 0.8979], ["Ga", 0.2448, 0.4438, 0.8815], ["O", 0.0516, 0.6045, 0.7972], ["O", 0.6641, 0.692, 0.9116], ["Ga", 0.4068, 0.7078, 0.8492], ["O", 0.2826, 0.9724, 0.699], ["O", 0.3066, 0.9147, 0.7933], ["Sc", 0.026, 0.9927, 0.7584]]}, "definitions": "The barrier for holes is the channel's valence edge less the insulator's, and that for electrons is the insulator's conduction edge less the channel's. By our own rule, the glass's valence edge passes over one filled level for every 20 anions, which in oxides usually puts it 0.2 to 0.7 eV under the highest, and with nitrogen can put it further. Its conduction edge passes over up to as many empty levels that are spread over fewer than ten atoms.", "run_times": ["r²SCAN and HSE06 on the channel's crystal (8 atoms): 8 s on 16 vCPUs (Intel Xeon).", "melt, quench and vibrations of the glass with PET-MAD, 6 runs (115 atoms): 1,354 to 2,599 s each on 4 vCPUs (AMD EPYC, Intel Xeon).", "r²SCAN relaxation of the glass in the DFT code, 6 runs (115 atoms): 100 to 635 s each on 16 vCPUs (AMD EPYC, Intel Xeon).", "levels of the glass in the DFT code, once with HSE06 and twice with dielectric-dependent PBE0, 6 runs (115 atoms): 388 to 642 s each on 16 vCPUs (AMD EPYC).", "melt and quench of the insulator on the channel with PET-MAD, 10 runs (285 atoms): 927 to 1,971 s each on 16 vCPUs (AMD EPYC, Intel Xeon).", "r²SCAN relaxation of the stack in the DFT code, 10 runs (381 atoms): 204 to 330 s each on 16 vCPUs (AMD EPYC, Intel Xeon)."]}